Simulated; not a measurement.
{"formula": "LuBi2O4I", "space_group": "P4/mmm", "property": "Seebeck coefficient against doping and temperature", "of": {"carriers": "electrons"}, "method": {"name": "Boltzmann equation at a constant relaxation time, on HSE06's bands with spin–orbit coupling, as our own script fitted them to its levels and r²SCAN's", "program": "The DFT code and BoltzTraP2 26.3.1", "known_error": "In our only tests with gaps over 1 eV in r²SCAN, on three oxides and TiCoSb, whose gaps reach 2.2 eV, it fell short of all 14 measured coefficients, typically by a third."}, "notes": ["BoltzTraP2 interpolated the bands from 255 k-points that symmetry leaves distinct, and misses further points near the edges by about 1 meV.", "Each mass is that of one parabolic band with as many electrons and the same conductivity or Seebeck coefficient.", "The values without an axis are for grains of all orientations side by side.", "While one sign of carrier conducts, the coefficient depends on how the relaxation time changes with energy, and not on its length. The second set of values has scattering in proportion to the density of states, which in doped crystals missed measurements by more, nearly always falling short, and sometimes had the wrong sign.", "The highest power factor is sought among the dopings of 10¹⁷ to 10²¹ per cm³ that give the coefficient the carriers' own sign, and leave the Fermi level within 0.5 eV of the gap.", "Doping only moves the Fermi level in the static crystal's bands, which is crude at 10²¹ per cm³. Phonon drag and polarons are left out, and whether the crystal can be so doped or so heated isn't calculated.", "The remaining notes are on the crystal's structure and ground state.", "The gap in r²SCAN is typically 20 to 30% too narrow, by our tests.", "With spin–orbit coupling a gap in r²SCAN is usually too narrow, so it needn't be nearer the real one than the gap without."], "caution": "Some of these results are doubtful; see the notes after them.", "structure": {"cell": {"a": 3.879, "c": 9.668}, "sites": [["Lu", "1a", 0, 0, 0], ["Bi", "2h", 0.5, 0.5, 0.2528], ["O", "4i", 0, 0.5, 0.1384], ["I", "1b", 0, 0, 0.5]], "relaxed_in": "r²SCAN", "starting_structure": "a measured one from the Crystallography Open Database"}, "values": {"net_doping_per_cm3": [1e+18, 1e+19, 1e+20, 1e+21], "seebeck_coefficient_microvolt_per_K": {"300 K": [-329, -148, -41, null], "600 K": [-420, -228, -79, null], "900 K": [-474, -280, -111, null]}, "seebeck_coefficient_with_scattering_by_density_of_states_microvolt_per_K": {"300 K": [-277, -106, -15, null], "600 K": [-364, -175, -33, null], "900 K": [-414, -221, -54, null]}, "seebeck_coefficient_by_axis_microvolt_per_K": {"a": {"300 K": [-329, -148, -41, null], "600 K": [-420, -229, -81, null], "900 K": [-476, -282, -115, null]}, "c": {"300 K": [-328, -147, -39, null], "600 K": [-417, -225, -71, null], "900 K": [-466, -271, -94, null]}}, "conductivity_over_relaxation_time_1e18_per_ohm_m_s": {"300 K": [0.1, 1.0, 8.2, null], "600 K": [0.097, 0.95, 7.9, null], "900 K": [0.088, 0.86, 7.2, null]}, "conductivity_over_relaxation_time_by_axis_1e18_per_ohm_m_s": {"a": {"300 K": [0.13, 1.3, 10, null], "600 K": [0.12, 1.2, 9.8, null], "900 K": [0.11, 1.1, 9.1, null]}, "c": {"300 K": [0.055, 0.54, 4.2, null], "600 K": [0.051, 0.49, 3.9, null], "900 K": [0.045, 0.44, 3.5, null]}}, "fermi_level_above_the_conduction_band_bottom_eV": {"300 K": [-0.03, 0.05, 0.25, null], "600 K": [-0.12, 0.01, 0.23, null], "900 K": [-0.24, -0.05, 0.21, null]}, "conductivity_mass_in_electron_masses": {"300 K": [0.27, 0.28, 0.34, null], "600 K": [0.29, 0.3, 0.36, null], "900 K": [0.32, 0.33, 0.39, null]}, "seebeck_mass_in_electron_masses": {"300 K": [0.28, 0.28, 0.3, null], "600 K": [0.28, 0.28, 0.3, null], "900 K": [0.29, 0.29, 0.29, null]}, "highest_power_factor_over_relaxation_time_1e10_W_per_m_K2_s": {"300 K": 2.2, "600 K": 5.9, "900 K": 9.7}, "doping_at_that_power_factor_per_cm3": {"300 K": 1e+19, "600 K": 3e+19, "900 K": 5e+19}, "seebeck_coefficient_at_that_power_factor_microvolt_per_K": {"300 K": -133, "600 K": -142, "900 K": -153}, "gap_of_these_bands_eV": 1.78}, "ground_state": {"method": "r²SCAN", "program": "dft", "energy_above_hull_meV_per_atom": 0, "magnetic_order": "none"}, "notes_on_the_results": {"notes": ["The bands are r²SCAN's, corrected by a fit to HSE06's own levels at 41 k-points. Near the edges the fit misses a point that is left out of it by about 3 meV, on average.", "The bands have a gap of 1.78 eV, against a gap of 1.38 eV in r²SCAN with spin–orbit coupling.", "Within 0.3 eV of their bottom, the conduction bands have minima at Γ (one valley).", "A null Seebeck coefficient at one doping is where the Fermi level would lie over 0.5 eV beyond the gap, which wasn't calculated."]}, "run_times": {"this_property": ["r²SCAN+SOC single point with band energies, 3 runs (8 atoms, 72 k-points): from 12 s (bands at 40 k-points) to 48 s (bands at 146 k-points) on 16 vCPUs (Intel Xeon), summing to 93 s.", "r²SCAN+SOC single point with band energies, 2 runs (8 atoms, 72 k-points): 16 s (bands at 3 k-points) and 23 s (bands at 10 k-points) on 4 vCPUs (Intel Xeon).", "Gaussian-process model of a hybrid's correction to the bands, 3 runs: 1 s each on 4 vCPUs (AMD EPYC), summing to 3 s.", "HSE06+SOC single point with band energies, 2 runs (8 atoms, 36 k-points, light settings): 43 s (bands at 13 k-points) and 71 s (bands at 18 k-points) on 16 vCPUs (Intel Xeon).", "BoltzTraP2, band interpolation and Boltzmann transport (8 atoms, 4 bands, 255 irreducible k-points): 3 s on 4 vCPUs (AMD EPYC).", "BoltzTraP2, band interpolation and search for valleys (8 atoms, 4 bands, 255 irreducible k-points): 2 s on 4 vCPUs (AMD EPYC).", "Together these used 58 vCPU-minutes."]}}